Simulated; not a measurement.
{"what": "the O 1s and Ga 2p XPS lines at a defect", "defect": "a vacancy of O", "passivant": "2 H", "place": "1.1 Å into the β-Ga₂O₃ from interface 1, β-Ga₂O₃(-201) under amorphous Al₂O₃", "stack": "amorphous Al₂O₃ on β-Ga₂O₃(-201)", "model": "The clean cell has 270 atoms and is 10.6 × 10.6 Å in the plane. It repeats 14 Å of β-Ga₂O₃ and 11 Å of amorphous Al₂O₃, with no vacuum. The periodic stack has 14 Å of β-Ga₂O₃(-201), at its own lattice, and 11 Å of amorphous Al₂O₃, with two abrupt interfaces and no hydrogen. The glass was melted and quenched between the crystal's faces, with springs to keep the crystal whole, on the learned potential NEP89, and then annealed on the learned potential PET-MAD, while a restraint kept the layers from polarising along the normal. This one was chosen from 8 that r²SCAN relaxed, by their energies, gaps, built-in fields and odd coordinations. r²SCAN aged it by keeping whichever of 350 local disturbances lowered it, and relaxed its atoms and its period. It keeps a mean in-plane tension of 4 GPa, the interfaces' own included. It is one model of many possible local structures. The Al₂O₃ has partly ordered, following the crystal, with its O in five planes, so it is no true glass, though its band edges are taken as the glass's.", "method": "XPS binding energies by ΔSCF in VASP 6.6.1, with plane waves to 420 eV and PAW potentials, in the screened hybrid HSE06, the meta-GGA r²SCAN and the GGA PBEsol, each self-consistent. A binding energy is the total energy with one core electron taken from one atom, less the ground state's, with the atoms held. The valence electrons relax about the hole. The hole is spherical and has no spin, and the other core electrons are frozen, so there are no multiplets, spin–orbit splittings, satellites or widths. The structures were relaxed beforehand in our DFT code's HSE06. The runs have the one k-point (¼, ¼, ¼). The electron leaves the cell, and the hole's periodic images are removed by this study's own solution of Komsa and Pasquarello's model, with the layers' calculated optical permittivities. That leaves a lone hole at its nearest interface, with the thick layer on each side going on for ever, and with any layer of under 8.5 Å between them as it is. No layer has free carriers. The defect has the lowest form that a search found near its site, from starts that were built by rule or proposed by learned potentials. It's named as it was built, and its bonds show what it became. Only a few of the added and near atoms have a hole. Most near ones were picked for a bond to an added atom or for the largest change of their potential in our DFT code, so they aren't typical. Each charge has the spin that a search for lower electronic states found in our DFT code, and keeps it with the hole. Of the charges that stayed at the defect, those given are up to three that HSE06 has lowest as the Fermi level crosses the upper half of the gap of β-Ga₂O₃, with the one at its top, and the neutral one of a bare O vacancy. None under −4 was tried, and those over +4 only for some impurities and added protons. The defect's own images are removed by that model too, with static permittivities, and its cell is lined up with the clean stack at the far atoms. The PAW files are Al_GW, Ga_d, H and O. VASP's warning from BRMIX comes once, as a charged cell's run starts from neutral atoms' densities, and is harmless there. Where mixing didn't settle, a run went on by direct minimisation, and any error from FEXCP is that first try's.", "known_errors": "Against measurements, this study's HSE06 values (r²SCAN's at metals) were off on average by 0.32 eV (28.4%) in 55 shifts of atoms at interfaces or defects (with the right sign in 50 of the 51 of 0.3 eV or more), 0.33 eV (12.1%) in 16 shifts between layers (with the right sign in 16 of the 16 of 0.3 eV or more) and 0.42 eV (42% of a typical shift of 1 eV) in 38 lines counted from another element's or from a metal's Fermi level. Our marks are 25% with nine right signs in ten for each of the first two groups, and 0.5 eV for the third. By those, the first misses. Without GeO₂'s values, whose miss led us to change Ge's PAW file, the first group was 0.29 eV (26.6%) off, and the first misses. 49 more measured values have no calculated one. A measured peak's assignment to a bonding is itself often inferred, and some were measured on another shell, as Ga's and Ge's 3d. Of the shifts in the first two groups, O's 12 were 0.50 eV (32.1%) off; Ga's 6 were 0.39 eV (55%) off, too small. As a test of the frozen core, HSE06's shifts between gas molecules were set against all-electron ΔSCF in PySCF: O 1s was, on average over 15 shifts, 0.02 eV (1%) off; Ga 2p was, on average over 2 shifts, 0.08 eV (5%) too large. In r²SCAN, a cell of twice the area moved six shifts in three clean stacks by up to 0.04 eV (4% of a shift of 1 eV), and a 4 × 4 mesh of k-points by up to 0.01. A shift between two layers includes this model's interface dipole. Its error can only be judged from the band offsets, which have the functional's own error too. In our DFT code's HSE06 its barrier for holes from β-Ga₂O₃ into amorphous Al₂O₃, as a mean over its interfaces, is 0.77 eV (14% of the latter layer's calculated gap) under the median of 3 laboratories' measurements, which span 0.8 eV. Over this study's defects the size checks average 0.02, 0.03 and 0.07 eV at charges 0, ±1 and ±2 (about 9, 3 and 6% of the initial-state changes), though far-reaching forms have none. At ±3 and ±4, where few have one, the correction for the defect's images averages 0.4 eV (25%). No higher charge has one, so those are the least sure. ", "notes": ["With the defect in charge +4, the passivant has left the vacancy's neighbours, and bonds only to O84 and O150; Ga57 lies 1.8 Å from its own site in the clean stack; 4 bonds beyond the defect's own atoms have formed or broken, so the changes include a rearrangement of the stack."], "conventions": "A shift is positive where the binding energy is higher, and counts from a layer's mean line in the clean stack: O 1s and Ga 2p from that of the β-Ga₂O₃. A mean line is that of the layer's regular inner atoms, with their mean initial state and the mean screening of up to three of them. A shift's initial-state part is that of the core's Kohn–Sham level in the ground state, and its final-state part is the rest, which comes from how the hole is screened. Each binding energy is calculated as a difference from the same line in a gas, and put on an absolute scale by the measured O 1s at 539.9 eV in H₂O (as given in Huang, J. Chem. Theory Comput., 20, 7990, 2024). A shift uses no measured value. The valence edge of β-Ga₂O₃ is its bulk's, at the layer's middle in the clean stack, in each functional's own bands, and a crystal's includes spin–orbit coupling. Its distance from this cell's last filled level is our DFT code's, with r²SCAN's for PBEsol. A measurement from the Fermi level is higher by that level's height over the edge. An IAO charge is an atom's charge in our DFT code's intrinsic atomic orbitals, in HSE06, without the hole. Atoms keep their numbers in the clean stack. A depth counts from the plane that divides two layers, which an interface's own atoms can lie on either side of. Interface 1 is β-Ga₂O₃(-201) under amorphous Al₂O₃. Interface 2 is β-Ga₂O₃(-201) over amorphous Al₂O₃. Added atoms follow the last. A change is an atom's binding energy with the defect, less its own in the clean stack. Places in Å count from the defect's centre, with z across the layers. In the model of the images the defect is three Gaussian charges of either sign, at that centre and 4 Å above and below it, which add up to its own and are fitted to the far atoms' levels.", "mean_lines_of_the_clean_stack": [{"line": "Ga 2p", "layer": "β-Ga₂O₃", "inner_atoms": 30, "of_which_a_hole_counts_in_the_mean": 1, "shift_eV": "the zero", "Ga 2p binding energy from the valence edge of β-Ga₂O₃, less that of gaseous GaCl₃ from the vacuum, eV": {"HSE06": -11.45, "r²SCAN": -10.65, "PBEsol": -10.38}, "standard_deviation_of_their_initial_state_shifts_in_PBEsol_eV": 0.08, "slope_of_the_layer's_initial_state_shifts_along_z_in_PBEsol_eV_per_nm": -0.03, "part of the line that is screening by the other layers, in the continuum model, eV": 0.02}, {"line": "O 1s", "layer": "β-Ga₂O₃", "inner_atoms": 60, "of_which_a_hole_counts_in_the_mean": 3, "shift_eV": "the zero", "O 1s binding energy from the valence edge of β-Ga₂O₃, eV": {"HSE06": 527.69, "r²SCAN": 528.56, "PBEsol": 528.88}, "standard_deviation_of_their_initial_state_shifts_in_PBEsol_eV": 0.21, "slope_of_the_layer's_initial_state_shifts_along_z_in_PBEsol_eV_per_nm": -0.03, "part of the line that is screening by the other layers, in the continuum model, eV": 0.02}, {"line": "O 1s", "layer": "amorphous Al₂O₃", "inner_atoms": 42, "of_which_a_hole_counts_in_the_mean": 3, "shift_eV": {"HSE06": 0.06, "r²SCAN": 0.11, "PBEsol": 0.1}, "O 1s binding energy from the valence edge of β-Ga₂O₃, eV": {"HSE06": 527.76, "r²SCAN": 528.67, "PBEsol": 528.99}, "standard_deviation_of_their_initial_state_shifts_in_PBEsol_eV": 0.45, "slope_of_the_layer's_initial_state_shifts_along_z_in_PBEsol_eV_per_nm": -0.06, "part of the line that is screening by the other layers, in the continuum model, eV": -0.04}], "the_same_atoms_in_the_clean_stack": [{"atom": "O84", "place": "5.7 Å into the β-Ga₂O₃ from interface 1", "bonds_angstrom": {"Ga36": 1.836, "Ga40": 1.837, "Ga26": 1.933}, "bond_angles_degrees": [112, 124, 124], "iao_charge": -0.76, "O 1s shift, eV": {"HSE06": 0.27, "r²SCAN": 0.25, "PBEsol": 0.23}, "parts_of_PBEsol's_shift_eV": {"initial_state": -0.03, "final_state": 0.26}}, {"atom": "O79", "place": "6.0 Å into the β-Ga₂O₃ from interface 1", "bonds_angstrom": {"Ga38": 1.833, "Ga32": 1.936, "Ga33": 1.953}, "bond_angles_degrees": [103, 122, 123], "iao_charge": -0.77, "O 1s shift, eV": {"HSE06": -0.11, "r²SCAN": -0.11, "PBEsol": -0.11}, "parts_of_PBEsol's_shift_eV": {"initial_state": -0.22, "final_state": 0.11}}, {"atom": "Ga57", "place": "0.6 Å into the β-Ga₂O₃ from interface 1", "bonds_angstrom": {"O136": 1.816, "O150": 1.834, "O145": 1.834, "O266": 1.848}, "iao_charge": 1.15, "Ga 2p shift, eV": {"HSE06": -0.17, "r²SCAN": -0.13, "PBEsol": -0.11}, "parts_of_PBEsol's_shift_eV": {"initial_state": -0.04, "final_state": -0.07}}], "with_the_defect": [{"net_spin_moment_mu_B": 0, "Fermi levels at which our DFT code's HSE06 has it lowest of the charges that stayed at the defect, in eV over the valence edge of β-Ga₂O₃ where that layer comes nearest, in a gap of 4.19 eV": [0.0, 2.12], "place": "2.5 Å into the β-Ga₂O₃ from interface 1", "new_bonds_angstrom": {"Ga57–O221": 1.89, "Ga57–O264": 1.88, "O84–H271": 1.03, "O150–H272": 0.97}, "broken_bonds_angstrom": {"Ga57–O150": 3.18, "Al179–O261": 2.64, "Al181–O233": 2.43, "Al193–O221": 3.19, "Al193–O264": 2.95}, "atoms_with_a_hole": [{"atom": "O84", "which": "bonded to the added H", "place": "5.6 Å into the β-Ga₂O₃ from interface 1", "bonds_angstrom": {"H271": 1.029, "Ga36": 1.918, "Ga40": 1.927, "Ga26": 2.168}, "iao_charge": -0.66, "O 1s shift, eV": {"HSE06": 3.07, "r²SCAN": 3.03, "PBEsol": 2.85}, "parts_of_PBEsol's_shift_eV": {"initial_state": 2.41, "final_state": 0.44}, "change_eV": {"HSE06": 2.8, "r²SCAN": 2.77, "PBEsol": 2.62}, "parts_of_PBEsol's_change_eV": {"initial_state": 2.44, "final_state": 0.18}}, {"atom": "O79", "which": "4.4 Å from the defect's centre", "place": "5.9 Å into the β-Ga₂O₃ from interface 1", "bonds_angstrom": {"Ga38": 1.824, "Ga32": 1.955, "Ga33": 1.982}, "bond_angles_degrees": [101, 119, 121], "iao_charge": -0.77, "O 1s shift, eV": {"HSE06": 0.79, "r²SCAN": 0.78, "PBEsol": 0.74}, "parts_of_PBEsol's_shift_eV": {"initial_state": 0.68, "final_state": 0.06}, "change_eV": {"HSE06": 0.9, "r²SCAN": 0.89, "PBEsol": 0.84}, "parts_of_PBEsol's_change_eV": {"initial_state": 0.91, "final_state": -0.07}}, {"atom": "Ga57", "which": "3.3 Å from the defect's centre", "place": "0.5 Å into the amorphous Al₂O₃ from interface 1", "bonds_angstrom": {"O136": 1.819, "O266": 1.821, "O264": 1.884, "O221": 1.886}, "iao_charge": 1.13, "Ga 2p shift, eV": {"HSE06": 1.62, "r²SCAN": 1.62, "PBEsol": 1.54}, "parts_of_PBEsol's_shift_eV": {"initial_state": 1.61, "final_state": -0.07}, "change_eV": {"HSE06": 1.79, "r²SCAN": 1.75, "PBEsol": 1.65}, "parts_of_PBEsol's_change_eV": {"initial_state": 1.65, "final_state": 0.0}}], "near_atoms_angstrom": {"O99": [1.06, 0.06, -1.18], "Ga42": [-0.72, -0.27, -1.67], "O136": [0.42, -1.4, 1.17], "H272": [-1.45, -0.79, 0.93], "O105": [-1.75, 0.91, -0.72], "O92": [-1.21, -1.92, -1.02], "O150": [-2.31, -0.69, 1.37], "Ga41": [1.49, 1.83, -1.64], "H271": [1.71, -0.6, -2.3], "Ga47": [-1.38, 2.59, 0.08], "O103": [0.37, 2.85, -0.6], "O120": [1.61, -2.67, -0.82], "Ga56": [1.79, 1.89, 1.97], "Ga57": [0.35, -1.35, 2.99], "Ga48": [-3.42, 0.37, 0.14], "O84": [2.17, -1.09, -3.08], "O115": [3.81, -0.57, -0.85], "Ga58": [-2.85, -2.35, 1.99], "Ga36": [1.71, -2.91, -2.69], "O79": [-1.21, 2.38, -3.45], "O255": [-1.35, 2.55, 3.37], "Ga26": [1.1, 0.0, -4.63], "Ga40": [4.02, -0.7, -2.71]}, "PBEsol's initial-state changes of the near atoms' lines, with no hole, eV": {"O99 1s": 1.77, "Ga42 2p": 1.33, "O136 1s": 1.68, "O105 1s": 1.44, "O92 1s": 1.19, "O150 1s": 1.62, "Ga41 2p": 1.3, "Ga47 2p": 1.52, "O103 1s": 1.57, "O120 1s": 1.29, "Ga56 2p": 2.29, "Ga57 2p": 1.65, "Ga48 2p": 1.14, "O84 1s": 2.44, "O115 1s": 1.09, "Ga58 2p": 1.21, "Ga36 2p": 1.31, "O255 1s": 1.21, "Ga26 2p": 1.12, "Ga40 2p": 1.21}}, {"net_spin_moment_mu_B": 0, "place": "2.4 Å into the β-Ga₂O₃ from interface 1", "new_bonds_angstrom": {"Ga56–H272": 1.75, "Ga57–H272": 1.75, "O79–H271": 0.97}, "atoms_with_a_hole": [{"atom": "O84", "which": "5.0 Å from the defect's centre", "place": "5.7 Å into the β-Ga₂O₃ from interface 1", "bonds_angstrom": {"Ga36": 1.835, "Ga40": 1.836, "Ga26": 1.932}, "bond_angles_degrees": [112, 124, 124], "iao_charge": -0.75, "O 1s shift, eV": {"HSE06": 0.81, "r²SCAN": 0.78, "PBEsol": 0.75}, "parts_of_PBEsol's_shift_eV": {"initial_state": 0.49, "final_state": 0.26}, "change_eV": {"HSE06": 0.54, "r²SCAN": 0.53, "PBEsol": 0.52}, "parts_of_PBEsol's_change_eV": {"initial_state": 0.52, "final_state": 0.0}}, {"atom": "O79", "which": "bonded to the added H", "place": "5.8 Å into the β-Ga₂O₃ from interface 1", "bonds_angstrom": {"H271": 0.966, "Ga38": 1.922, "Ga32": 2.149, "Ga33": 2.209}, "iao_charge": -0.66, "O 1s shift, eV": {"HSE06": 2.81, "r²SCAN": 2.78, "PBEsol": 2.54}, "parts_of_PBEsol's_shift_eV": {"initial_state": 2.0, "final_state": 0.54}, "change_eV": {"HSE06": 2.92, "r²SCAN": 2.89, "PBEsol": 2.65}, "parts_of_PBEsol's_change_eV": {"initial_state": 2.22, "final_state": 0.43}}, {"atom": "Ga57", "which": "bonded to the added H", "place": "0.5 Å into the β-Ga₂O₃ from interface 1", "bonds_angstrom": {"H272": 1.754, "O136": 1.792, "O266": 1.808, "O150": 1.834}, "iao_charge": 1.07, "Ga 2p shift, eV": {"HSE06": 0.91, "r²SCAN": 0.91, "PBEsol": 0.84}, "parts_of_PBEsol's_shift_eV": {"initial_state": 1.23, "final_state": -0.39}, "change_eV": {"HSE06": 1.08, "r²SCAN": 1.04, "PBEsol": 0.95}, "parts_of_PBEsol's_change_eV": {"initial_state": 1.27, "final_state": -0.32}}], "near_atoms_angstrom": {"Ga47": [-0.92, 1.06, 0.02], "H272": [0.37, -0.32, 1.37], "O105": [-1.33, -0.58, -0.92], "O103": [0.73, 1.42, -0.86], "Ga42": [-0.23, -1.88, -1.69], "Ga41": [1.94, 0.27, -1.68], "Ga57": [-0.21, -1.88, 1.9], "Ga56": [1.96, 0.25, 1.82], "H271": [-0.58, 0.47, -2.63], "O129": [-2.52, 0.59, 1.12], "O136": [0.92, -3.01, 1.07], "O137": [3.08, -0.9, 1.03], "O255": [-0.96, 1.1, 3.34], "O79": [-0.84, 0.91, -3.45], "O233": [1.76, 0.35, 3.61], "O65": [-0.19, -1.9, -3.56], "O63": [1.94, 0.19, -3.54], "O266": [-0.36, -1.68, 3.69], "Ga38": [-2.08, 2.23, -2.81], "Ga32": [0.87, 1.45, -4.63], "O84": [2.62, -2.64, -3.31], "Ga33": [-1.42, -0.8, -4.72]}, "PBEsol's initial-state changes of the near atoms' lines, with no hole, eV": {"Ga47 2p": 1.21, "O105 1s": 1.03, "O103 1s": 0.97, "Ga42 2p": 0.74, "Ga41 2p": 0.72, "Ga57 2p": 1.27, "Ga56 2p": 1.26, "O129 1s": 0.91, "O136 1s": 0.72, "O137 1s": 0.7, "O255 1s": 0.62, "O79 1s": 2.22, "O233 1s": 0.63, "O65 1s": 0.64, "O63 1s": 0.65, "O266 1s": 0.67, "Ga38 2p": 0.98, "Ga32 2p": 0.83, "Ga33 2p": 0.82}}], "agreement_of_the_functionals_on_the_changes": {"margin": 0.1, "all methods": {"on_each_atom's_sign": {"agree": 6, "disagree": 0}, "on_each_pair's_order": {"agree": 14, "disagree": 0, "too_close_to_tell": 1}}, "r²SCAN against HSE06": {"on_each_atom's_sign": {"agree": 6, "disagree": 0}, "on_each_pair's_order": {"agree": 15, "disagree": 0}, "mean_difference": -0.0267, "mean_absolute_difference_as_percent_of_the_mean_size": 1.6, "mean_absolute_difference_in_changes_between_atoms_as_percent_of_their_mean_size": 1.3}, "PBEsol against HSE06": {"on_each_atom's_sign": {"agree": 6, "disagree": 0}, "on_each_pair's_order": {"agree": 14, "disagree": 0, "too_close_to_tell": 1}, "mean_difference": -0.133, "mean_absolute_difference_as_percent_of_the_mean_size": 8.0, "mean_absolute_difference_in_changes_between_atoms_as_percent_of_their_mean_size": 8.8}}, "median minutes for one hole on 32 CPUs, with each functional starting from the last one's orbitals": {"PBEsol": 4.7, "r²SCAN": 5.6, "HSE06": 34.5}, "run_times": ["single points of the ground state in VASP, in PBEsol, then r²SCAN, then HSE06, 3 runs (270 to 271 atoms): 5,021 to 5,284 s each on 32 vCPUs (AMD EPYC, Intel Xeon).", "single points with a core hole in VASP, in PBEsol, then r²SCAN, then HSE06, 15 runs (270 to 271 atoms): 1,970 to 4,035 s each on 32 vCPUs (AMD EPYC, Intel Xeon)."]}